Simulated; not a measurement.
{"formula": "WSi2", "space_group": "I4/mmm", "property": "relaxed structure and ground state", "method": {"name": "revPBE", "program": "dft", "in_general": "The crystal is relaxed with density functional theory in a plane-wave PAW code, using revPBE, a GGA functional, with spin. DFT starts from a learned potential's guess (PET-MAD or PET-OMat) where that lies near the starting structure, and from the starting structure too where the guess goes far. A few collinear magnetic orders are tried wherever a moment survives, and the relaxation keeps the starting symmetry unless such an order lowers it. All this is at 0 K, for perfectly ordered crystals, without zero-point energy, spin–orbit coupling, a Hubbard U or long-range dispersion forces."}, "structure": {"cell": {"a": 3.239, "c": 7.889}, "sites": [["W", "2a", 0, 0, 0], ["Si", "4e", 0, 0, 0.3346]], "relaxed_in": "revPBE", "starting_structure": "a measured one from the Crystallography Open Database", "before_relaxation": {"space_group": "I4/mmm", "cell": {"a": 3.214, "c": 7.83}, "sites": [["W", "2a", 0, 0, 0], ["Si", "4e", 0, 0, 0.3347]]}}, "values": {"volume_Å3_per_atom": 13.8, "density_g_per_cm3": 9.63, "formation_energy_eV_per_atom": -0.314, "band_gap_eV": 0.0, "magnetic_order": "none"}, "measured": ["Measured at an unlisted temperature: a = 3.214 Å and c = 7.830 Å (Materials Research Society Symposia Proceedings 646 N4.3.1, 2001; COD 1532195). The relaxed volume is 2.3% larger. In the measured cell, the relaxed fractional coordinates put every atom within 0.01 Å of its measured place."], "notes_on_the_results": {"notes": ["Relaxed WSi₂: space group I4/mmm, 3 atoms in the primitive cell, 13.80 Å³ per atom, 9.63 g/cm³", "Neighbours: W has 10 Si at 2.64 Å and 4 W at 3.24 Å. Si has 5 Si (1 at 2.61 and 4 at 2.65 Å) and 5 W at 2.64 Å.", "Formation energy: −0.314 eV per atom, from bcc W (space group Im-3m) and Si (space group Fd-3m).", "Magnetism: no moments. No lower state came from starting with parallel spins.", "Band gap (revPBE): none, so it is a metal. Its electrons could fill whole bands, but these overlap the next by at least 1.28 eV. The density of states at the Fermi level, averaged over about 0.1 eV, is 0.08 per eV per atom."]}, "run_times": {"this_calculation": ["revPBE single point, 4 runs (3 atoms): from 1 s (200 k-points, spin-polarised) to 5 s (864 k-points, spin-polarised, light settings) on 4 vCPUs (AMD EPYC), summing to 9 s.", "revPBE relaxation, 2 runs (3 atoms, 5 steps): 9 s (972 k-points) and 15 s (5,400 k-points) on 4 vCPUs (AMD EPYC).", "revPBE single point with band energies (3 atoms, 1,125 k-points, bands at 399 k-points): 3 s on 4 vCPUs (AMD EPYC).", "Together these used 2.4 vCPU-minutes."]}}